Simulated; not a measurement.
{"formula": "LaY2Ni", "space_group": "Pnma", "property": "Bader charges", "method": {"name": "r²SCAN, with Bader's analysis of the density", "program": "our DFT code", "known_error": "In our tests on over 100 crystals, our DFT code's and VASP's mean charges of an element differed by 0.01 e in the median, and by about 0.3 e at most, in perchlorates, where our DFT code's match a calculation with all the electrons."}, "notes": ["A Bader charge is not an oxidation state: in a salt it's usually smaller, and in an alloy it also counts how the atoms share the space.", "Our own script averages the atoms' charges, and gives any maximum of the density on a bond between two like atoms of a non-metal or metalloid to those atoms.", "Electrons between the atoms, as in an electride, count as an atom's unless the density has a maximum there."], "caution": "The crystal's structure or ground state is in some doubt; see the notes after the results.", "values": {"mean_charges_e": {"La": 0.65, "Y": 0.81, "Ni": -2.27}, "mean_basin_volumes_Å3": {"La": 30.1, "Y": 25.7, "Ni": 31.0}}, "structure": {"cell": {"a": 6.968, "b": 10.008, "c": 6.451}, "sites": [["La", "4c", 0.0486, 0.25, 0.1401], ["Y", "8d", 0.1636, 0.0691, 0.6789], ["Ni", "4c", 0.3784, 0.25, 0.9403]], "relaxed_in": "r²SCAN", "starting_structure": "a calculated one from the Alexandria database"}, "ground_state": {"method": "r²SCAN", "program": "our DFT code", "energy_above_hull_meV_per_atom": 7, "magnetic_order": "ferromagnetic"}, "notes_on_the_results": {"notes": ["The remaining notes are on the crystal's structure and ground state.", "DFT often gives a metal weak moments that the real one lacks, so this one's may not be real."]}, "run_times": {"this_property": ["Our DFT code, r²SCAN single point with Bader charges, 2 runs (16 atoms, 192 k-points, spin-polarised): 91 s to 3.0 min each on 16 vCPUs (AMD EPYC)."]}}